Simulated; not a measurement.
{"defect": "a dangling bond on O, backed by two Al", "passivant": "F in place of the O", "place": "1.7 Å into the amorphous Al₂O₃ from interface 1, monolayer MoS₂ under amorphous Al₂O₃", "stack": "amorphous Al₂O₃ on monolayer MoS₂", "series": ["one dangling bond's passivants (at H203, a dangling bond on O, backed by two Al) in a stack of amorphous Al₂O₃ on monolayer MoS₂, by the passivant", "F in place of the O on the dangling bonds in a stack of amorphous Al₂O₃ on monolayer MoS₂"], "model": "The clean cell has 210 atoms and is 12.7 × 11.0 Å in the plane. It repeats 6 Å of monolayer MoS₂ and 13 Å of amorphous Al₂O₃, with no vacuum. The periodic stack alternates unstrained monolayer MoS₂ with amorphous Al₂O₃, whose outermost O atoms are 11 Å apart, across van der Waals gaps. The oxide's faces have 2.9 hydroxyl groups per nm². The oxide was melted and quenched alone, between flat walls, on the learned potential NEP89, and then annealed on the learned potential PET-MAD, while a restraint kept the film from polarising along the normal. This one was chosen from 8 that r²SCAN+rVV10 relaxed, by their energies, gaps, built-in fields and odd coordinations. r²SCAN+rVV10 aged it by keeping whichever of 168 local disturbances lowered it, and relaxed its atoms and its period. It is one model of many possible local structures. The disorder of so small a cell leaves a built-in field of about 0.4 V/nm in the film, in HSE06, which shifts its levels with depth.", "method": "Plane-wave PAW DFT in our DFT code, with waves that fade out about a cutoff of 510 eV and end at 561, the one k-point (¼, ¼, ¼) and 0.01 eV of Gaussian smearing. The meta-GGA r²SCAN and the screened hybrid HSE06 each relaxed all the atoms, at a fixed lattice. In this stack r²SCAN has rVV10 and HSE06 has D3(BJ), and the others have no dispersion. In the model that corrects for periodic images, the sheet has its bulk crystal's permittivities over one layer's spacing, and a further 0.6 Å of vacuum, with smoothed edges, parts it from the insulator on each side. That width was fitted to the far atoms' potentials in 58 charged states of such stacks with glasses, and in five with h-BN. The learned potential PET-MAD, which knows no charge, relaxed 9 starts of the bare defect and 12 with the passivant, and proposed their forms. Rough neutral single points, and then the relaxed states' orbitals, suggested which charges could be stable with the Fermi level between about -0.6 and 3.7 eV on HSE06's scale below. No charge past ±4 was tried, nor past ±2 in a cell that differs from the clean one only by an O atom or an added H. r²SCAN relaxed the likeliest forms, and any that were built by rule, with the charge 0 or −1 when bare and 0 with the passivant. HSE06 relaxed the lowest of them, and further starts. Each charge's lowest state was then solved again with a free spin and a search for lower electronic states. A charge counts only if it stays at the defect, and its periodic images are removed by this study's own solution of Komsa and Pasquarello's model for layered dielectrics. The single points are only of the charges that HSE06 holds. So small a cell can't show a shallow level. A layer's band edges are calculated apart, in the same functional on a k-mesh, and lined up by the potential at its inner atoms. They are the bulk material's, and lack a thin layer's confinement, though a monolayer's are those of the lone sheet. A crystal's have r²SCAN's shift from spin–orbit coupling, which nothing else has, and a glass's lie in the tails of its bands. No energy has vibrations or temperature.", "known_errors": "Against 10 measured activation energies of H₂'s reaction with dangling bonds and of the H's loss, with zero-point terms, HSE06 was 0.35 eV off on average (16% of their size). That missed our marks, but beat predicting no change between like cases. The others' mean misses were: HISS 0.36 eV (17%), r²SCAN 0.39 eV (18%). At the Si and Ge of a channel, its barriers counted from H₂ in the gas were on average 0.33 eV too low (21%), and its energies to free an H atom 0.48 eV too high (18%). Some of the measured barriers count from H₂ dissolved in the oxide, which could move that first error by 0.1 eV (6%) either way. Those are all in Si, SiGe, SiC or SiO₂, and no other material's, passivant's or step's energy was checked. r²SCAN's anharmonic X–H stretches were on average 2.6% from 12 measured ones, some of them on free surfaces. That failed our check, as it did no better between like cases than predicting no change. Against 10 measured levels of dangling bonds at Si and SiC under SiO₂, HSE06 was 0.58 eV off on average (28% of the gap). That failed our check, as it did no better between like cases than predicting no change. On Si its +1/0 levels were on average 0.31 eV too low (28%), and its 0/−1 levels 0.13 eV too high (12%). On SiC those of a C adatom over a second-layer C, which may not be the measured centre, were 2.01 eV too high (62%). Against 46 measured levels of main-group defects in bulk crystals, placed in the middle of such stacks' channels, HSE06 gave a value for 43, and was 0.13 eV off on average (7% of the gap). That missed our marks, but beat predicting no change between like cases. Against 24 measured levels of transition metals placed likewise, HSE06 was 0.18 eV off on average (13% of the gap). That passed our check. Against 9 measured levels in insulators, which are less surely assigned, HSE06 gave a value for 7, and was 0.54 eV off on average (8% of the insulator's calculated gap), mostly too low. That missed our marks, but beat predicting no change between like cases. Against 36 measured valence offsets at insulators, HSE06 was 0.73 eV off on average (36% of their size), mostly too low. That missed our marks, but beat predicting no change between like cases. HSE06's isotropic hyperfine couplings were a median of 22% from 9 measured ones. That missed our marks, but beat predicting no change between like cases. This stack's HSE06 barrier for holes from MoS₂ into amorphous Al₂O₃, as a mean over its interfaces, is 2.48 eV (75%) under one laboratory's measurement, which was probably on sapphire. A 4×4 k-mesh moved r²SCAN's formation energies of seven defects by up to 0.03 eV (about 1%) in a stack on Si that is 12 Å wide, and a Si vacancy's by 0.18 eV (about 5%) in one of 11 Å. The search for forms had one round unless the method says two, and it can miss a lower one, above all in a glass. After one round, a harder search put some charge over 0.1 eV lower in r²SCAN in 18 of 70 random defects, by 0.55 eV on average (19% of those formation energies) and up to 1.3. After two, a third round did so in 8 of 50 others, by 0.47 eV on average (23% of those formation energies) and up to 1.0. A state with fewer than two unpaired electrons had our DFT code's light search for lower electronic states, and its standard one lowered none of 180 such states. In 139 defects, VASP's r²SCAN levels on the same structures differed by 0.02 eV on average (0.8% of the first layer's HSE06 gap). In 73 cases drawn at random, a wider search from another seed found a passivated form over 0.1 eV lower in r²SCAN for 21, by up to 3.44 eV (74% of its binding energy). In 69 cases, VASP's r²SCAN binding energy on the same structures differed by 0.03 eV on average (0.5%).", "notes": ["Bare: The defect may have further levels in its own layer's wider gap, since a charge whose orbital lies in the bands of monolayer MoS₂ can't be kept on it here.", "Bare: A level within about 1 eV of an edge of amorphous Al₂O₃ may be that of a carrier which the glass traps by itself, beside the defect.", "With the passivant: No other charge was run, as no form had an orbital at the defect that could take one in that range. This cell can't show a shallow level.", "With the passivant: The defect may have further levels in its own layer's wider gap, since a charge whose orbital lies in the bands of monolayer MoS₂ can't be kept on it here."], "conventions": "Edges, levels and orbitals count from each functional's own valence edge of monolayer MoS₂, where that layer comes nearest to the bare defect. A built-in field makes that edge vary with depth, which moves any energy that changes the charge. A binding energy is what it takes to remove the passivant, and a reaction energy is negative where passivation gives energy off. An energy at an edge or at mid-gap has the Fermi level there in monolayer MoS₂, and each defect in its lowest held charge. Atoms keep their numbers in the clean stack, added ones follow those, and z runs across the layers. Each near atom is at its periodic image nearest the defect, so a bond may cross the cell's edge. An IAO charge is an atom's charge in our DFT code's intrinsic atomic orbitals.", "band_edges_eV": {"HSE06": {"monolayer MoS₂": {"valence": 0.0, "conduction": 2.12}, "amorphous Al₂O₃": {"valence": -0.62, "conduction": 4.82}}, "HISS": {"monolayer MoS₂": {"valence": 0.0, "conduction": 2.14}, "amorphous Al₂O₃": {"valence": -1.14, "conduction": 5.37}}, "TASK": {"monolayer MoS₂": {"valence": 0.0, "conduction": 1.76}, "amorphous Al₂O₃": {"valence": -0.11, "conduction": 6.01}}, "r²SCAN": {"monolayer MoS₂": {"valence": 0.0, "conduction": 1.73}, "amorphous Al₂O₃": {"valence": -0.1, "conduction": 4.2}}}, "reaction_energy_at_mid-gap_eV": {"exchanging atoms with F₂ molecules and O₂ molecules": {"HSE06": -2.71, "HISS": -2.95, "r²SCAN": -2.54}}, "effect on the gap of monolayer MoS₂": {"bare, it has a deep level in the gap; with the passivant, it is neutral across the gap": ["HSE06", "HISS"], "bare, it has the charge −1 across the gap, as a fixed charge or an ionised acceptor; with the passivant, it is neutral across the gap": ["r²SCAN"]}, "lowest_held_charges_as_the_Fermi_level_rises_through_that_gap": {"bare": {"HSE06": ["0", "−1"], "HISS": ["0", "−1"], "TASK": ["−1"], "r²SCAN": ["−1"]}, "passivated": {"HSE06": ["0"], "HISS": ["0"], "r²SCAN": ["0"]}}, "charge_transition_levels_eV": {"bare": {"0/−1": {"HSE06": 0.14, "HISS": 0.28, "TASK": -0.03}}, "passivated": "No deep level was found."}, "agreement_of_the_functionals": {"all_give_the_reaction_with_the_elements_one_sign": true, "all_give_one_effect_on_the_gap": false}, "bare_at_mid-gap_in_HSE06": [{"charge": "−1", "net_spin_moment_mu_B": 0, "atoms": [{"atom": "O199", "bonds_angstrom": {"Al49": 1.704, "Al64": 1.712}, "bond_angles_degrees": [110.8], "iao_charge": -0.97, "iao_charge_in_the_clean_stack": -0.79}], "largest_move_of_a_host_atom_angstrom": {"within 5 Å": 0.33, "beyond": 0.18}, "localised_orbitals": [{"eV": -0.24, "spin": "both", "filling": 1.0, "share_on_the_near_atoms": 0.69, "largest_shares": {"O199": 0.46, "O136": 0.13}}], "included_correction_for_periodic_images_eV": 0.13}], "passivated_in_HSE06": [{"charge": "0", "net_spin_moment_mu_B": 0, "atoms": [{"atom": "F211", "bonds_angstrom": {"Al49": 1.766, "Al64": 1.912}, "bond_angles_degrees": [113.2], "iao_charge": -0.5}], "new_bonds_angstrom": {"Al49–F211": 1.77, "Al64–F211": 1.91}, "largest_move_of_a_host_atom_angstrom": {"within 5 Å": 0.12, "beyond": 0.12}, "included_correction_for_periodic_images_eV": 0.0, "near_atoms_angstrom": {"F211": [0.0, 0.0, 0.0], "Al49": [-0.93, -0.21, 1.49], "Al64": [1.83, 0.44, 0.32], "O129": [1.33, 0.32, 2.05], "O136": [1.82, 1.9, -0.56], "O119": [-0.14, -1.59, 2.24], "O126": [-2.65, -0.54, 1.2], "O168": [2.84, -0.99, -0.09], "O149": [-1.48, 0.96, 2.7], "S30": [0.46, 0.05, -3.26], "Al87": [1.71, -1.34, 2.89], "O152": [1.04, -3.47, -0.25], "Al63": [2.49, -2.75, 0.3], "Al99": [2.24, 1.68, 2.79], "O137": [3.62, 1.1, 1.26], "Al82": [2.48, 3.27, 0.21], "O158": [-2.88, 2.95, 0.1]}}], "run_times": ["r²SCAN relaxation in our DFT code, 4 runs (209 to 210 atoms): 71 to 658 s each on 16 vCPUs (AMD EPYC, Intel Xeon).", "search of the defect's forms with the learned potential PET-MAD, 2 runs (209 atoms): 174 to 196 s each on 16 vCPUs (AMD EPYC).", "r²SCAN single point with a search for lower states in our DFT code, 2 runs (209 to 210 atoms): 210 to 366 s each on 16 vCPUs (AMD EPYC, Intel Xeon).", "r²SCAN rough single points on the proposed forms in our DFT code, 2 runs (209 atoms): 58 to 88 s each on 16 vCPUs (AMD EPYC 9755, Intel Xeon).", "HSE06 relaxation in our DFT code (210 atoms): 489 s on 16 vCPUs (AMD EPYC).", "HSE06 single point with a search for lower states in our DFT code, 3 runs (209 to 210 atoms): 40 to 51 s each on one H200.", "HSE06 relaxation in our DFT code, 3 runs (209 atoms): 23 to 43 s each on one H200.", "HISS single point with a search for lower states in our DFT code, 3 runs (209 to 210 atoms): 59 to 93 s each on one H200.", "TASK single point with a search for lower states in our DFT code, 3 runs (209 to 210 atoms): 138 to 315 s each on 16 vCPUs (AMD EPYC).", "r²SCAN relaxation in our DFT code, 2 runs (209 atoms): 14 to 15 s each on one H100.", "r²SCAN single point with a search for lower states in our DFT code (209 atoms): 18 s on one H100.", "HSE06 relaxation in our DFT code (209 atoms): 19 s on one H100.", "HSE06 single point with a search for lower states in our DFT code (209 atoms): 35 s on one H100.", "HISS single point with a search for lower states in our DFT code (209 atoms): 57 s on one H100."]}